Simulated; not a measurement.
{"formula": "Sc2AgAl3", "space_group": "P-6m2", "property": "Bader charges", "method": {"name": "r²SCAN, with Bader's analysis of the density", "program": "our DFT code", "known_error": "In our tests on over 100 crystals, our DFT code's and VASP's mean charges of an element differed by 0.01 e in the median, and by about 0.3 e at most, in perchlorates, where our DFT code's match a calculation with all the electrons."}, "notes": ["Sites are numbered by element in the order of the structure's list, and are given only where an element's atoms differ by 0.05 e or more.", "A Bader charge is not an oxidation state: in a salt it's usually smaller, and in an alloy it also counts how the atoms share the space.", "Our own script averages the atoms' charges, and gives any maximum of the density on a bond between two like atoms of a non-metal or metalloid to those atoms.", "Electrons between the atoms, as in an electride, count as an atom's unless the density has a maximum there."], "values": {"mean_charges_e": {"Sc": 1.42, "Ag": -1.94, "Al": -0.3}, "charges_of_unlike_sites_e": {"Al1": -0.63, "Al2": 0.37, "Al3": -0.64}, "mean_basin_volumes_Å3": {"Sc": 12.1, "Ag": 27.6, "Al": 19.6}}, "structure": {"cell": {"a": 4.505, "c": 6.306}, "sites": [["Sc", "2g", 0, 0, 0.2487], ["Ag", "1c", "1/3", "2/3", 0], ["Al", "1d", "1/3", "2/3", 0.5], ["Al", "1e", "2/3", "1/3", 0], ["Al", "1f", "2/3", "1/3", 0.5]], "relaxed_in": "r²SCAN", "starting_structure": "a calculated one, made by putting other elements into a structure from the Materials Project or the Crystallography Open Database and relaxing it with the learned potential PET-OMat"}, "ground_state": {"method": "r²SCAN", "program": "our DFT code", "energy_above_hull_meV_per_atom": 40, "magnetic_order": "none"}, "notes_on_the_results": {"notes": ["The remaining notes are on the crystal's structure and ground state.", "The crystal's relaxation began in space group P3m1 with 6 atoms in the primitive cell, and ended within 0.03 Å of the higher symmetry of space group P-6m2.", "The crystal lies 40 meV per atom above another structure of this formula, one from our own calculations in space group P6_3/mmc."]}, "run_times": {"this_property": ["Our DFT code, r²SCAN single point with Bader charges (6 atoms, 972 k-points): 17 s on 4 vCPUs (AMD EPYC)."]}}